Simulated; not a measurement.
{"formula": "BaCa(CO3)2", "space_group": "P2_1/m", "property": "surface energy and band edges", "of": {"face": "(1 0 0)", "termination": "O, with 2 O at 0.81 Å beneath it as cut"}, "method": {"name": "r²SCAN on a slab, with HSE06 for the band edges that are marked so", "program": "dft", "known_error": "In our tests on ten faces, ionisation energies were on average 0.4 eV off in HSE06 and 0.8 in r²SCAN, and up to 1.1 and 1.7 too low (MgO), and seven faces' affinities 0.3 and 0.4 eV off on average, and up to 0.9 and 1.2; the surface energy is untested."}, "notes": ["The band edges are the crystal's own, and leave out the face's states in the gap.", "The cut breaks 9.4 Ba–O (2.85 Å) and 4.7 Ca–O (2.37 Å) bonds per nm², for the two new faces together.", "The slab is bare and stoichiometric. A learned potential (PET-OMat) chose its cut and starting positions, from which r²SCAN relaxed it, with its middle held. A reconstruction may have been missed.", "The remaining notes are on the crystal's structure and ground state.", "The gap in r²SCAN is typically 20 to 30% too narrow, by our tests."], "values": {"surface_energy_J_per_m2": 0.43, "ionisation_energy_eV": 6.14, "electron_affinity_eV": 0.74, "ionisation_energy_hse06_eV": 7.03, "electron_affinity_hse06_eV": 0.31, "gap_at_face_eV": 5.14, "filled_surface_states_above_valence_top_eV": 0.25, "tensile_surface_stress_averaged_over_directions_N_per_m": 1.0, "outer_atoms_move_out_from_slab_middle_A": {"O": -0.09}}, "structure": {"cell": {"a": 6.541, "b": 5.249, "c": 8.094, "beta": 106.21}, "sites": [["Ba", "2e", 0.2102, 0.25, 0.3518], ["Ca", "2e", 0.3038, 0.25, 0.8767], ["C", "2e", 0.7478, 0.25, 0.399], ["C", "2e", 0.7531, 0.25, 0.8854], ["O", "2e", 0.64, 0.25, 0.5085], ["O", "2e", 0.9374, 0.25, 0.8638], ["O", "4f", 0.1923, 0.5382, 0.6538], ["O", "4f", 0.3475, 0.5394, 0.1064]], "relaxed_in": "r²SCAN", "starting_structure": "a measured one from the Crystallography Open Database", "slab": {"atoms": 60, "thickness_A": 18.8, "surface_cell": {"a": 5.25, "b": 8.09, "gamma": 90.0}}}, "ground_state": {"method": "r²SCAN", "program": "dft", "energy_above_hull_meV_per_atom": 0, "magnetic_order": "none"}, "notes_on_the_results": {"notes": ["Another cut of this face gives 0.46 J/m²."]}, "run_times": {"this_property": ["The learned potential PET-OMat, first guess at the structure, which DFT may not use (20 atoms): 13 s on 4 vCPUs (AMD EPYC).", "The learned potential PET-OMat, screening and relaxations of candidate slabs, 4 runs (at most 128 atoms): from 2.5 min (1 face) to 27 min (13 faces) on 16 vCPUs (AMD EPYC), summing to 37 min.", "r²SCAN relaxation in a fixed cell, 8 runs (cell with vacuum): from 23 s (40 atoms, 8 k-points, 6 steps) to 47 s (60 atoms, 12 k-points, 8 steps) on 16 vCPUs (AMD EPYC), summing to 4.4 min.", "r²SCAN single point, 8 runs (cell with vacuum): from 11 s (40 atoms, 12 k-points) to 31 s (60 atoms, 16 k-points) on 16 vCPUs (AMD EPYC), summing to 2.5 min.", "r²SCAN single point, 7 runs: from 16 s (20 atoms, 60 k-points) to 31 s (40 atoms, 6 k-points, cell with vacuum) on 4 vCPUs (AMD EPYC), summing to 2.8 min.", "r²SCAN single point with band energies, 4 runs (60 atoms, bands at 22 k-points, cell with vacuum): from 47 s to 59 s (both of those: 12 k-points) on 16 vCPUs (AMD EPYC), summing to 3.6 min.", "r²SCAN single point with band energies, 2 runs (20 atoms, 24 k-points, bands at 1 k-point): 10 s each on 4 vCPUs (AMD EPYC).", "HSE06 single point with band energies (20 atoms, 24 k-points, bands at 2 k-points): 29 s on 16 vCPUs (Intel Xeon).", "HSE06 single point, 4 runs (40 atoms, 6 k-points, cell with vacuum): 2.6 to 7.7 min each on 16 vCPUs (AMD EPYC), summing to 21 min.", "Together these used 19 vCPU-hours.", "These runs were for 4 cuts of its faces together."]}}